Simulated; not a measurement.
{"series": "Reduction of Sn(IV) with 1 × citrate, at a net charge of q, to Sn(II), with a proton for each electron", "what_changes": "the net charge q, by protons", "about": "These values are gathered from the members' own records, and the series may have further members that aren't given here. A pair of members is compared in the methods that have both. The methods disagree on it if two put it in opposite orders, each by more than any stated margin, and it's otherwise too close to tell if one is within that margin. Signs are counted likewise. A percentage is null where the mean size is within the margin. Agreement between methods doesn't show that they're right.", "quantities": [{"quantity": "standard potential against the hydrogen electrode, in V, with 12 outer waters", "methods_and_checks": ["Single points in def2-TZVPD and SMD water, with any CCSD(T) in a local approximation (DLPNO) and near its basis limit, on B3LYP-D4's structures and vibrations of the lowest forms that a learned potential proposed, at 25 °C. Any CCSD(T) has ωB97M-V's outer waters. All methods share their arrangements, which scatter by about 6 kJ/mol a solute, so small differences between members may be chance. Against 76 potentials that were measured, or follow from measured constants, ωB97M-V's values with 12 outer waters were 0.20 V off on average (34% of their mean size), with a mean error of +0.12. The other methods' average misses were: PBE0-D3(BJ) 0.19, r²SCAN-D4 0.31, CCSD(T) 0.08 (on 12). Between like-charged cases that differ only in the ion or the ligand, the 104 changes were off by 35% of their measured mean size, and 96% of the 83 of 0.2 V or more had the right sign. Within one oxidation state, the 46 changes were off by 14% of their measured mean size, and 100% of the 35 of 0.2 V or more had the right sign. The check of ωB97M-V, whose marks were 0.3 V, 50% and 85%, was passed."], "members": [{"member": "q = −1", "note": "[Sn(C₆H₅O₇)(OH)₂(H₂O)]⁻ + 2 H⁺ + 2 e⁻ ⇌ [Sn(C₆H₅O₇)(H₂O)]⁻ + 2 H₂O.", "ωB97M-V": 0.05, "PBE0-D3(BJ)": 0.12, "r²SCAN-D4": -0.03}, {"member": "q = −2", "note": "[Sn(C₆H₅O₇)(OH)₃]²⁻ + 2 H⁺ + 2 e⁻ ⇌ [Sn(C₆H₄O₇)(H₂O)]²⁻ + 2 H₂O.", "ωB97M-V": 0.12, "PBE0-D3(BJ)": 0.2, "r²SCAN-D4": 0.04}], "agreement": {"margin": 0.05, "all methods": {"on_each_member's_sign": {"agree": 0, "disagree": 0, "too_close_to_tell": 2}, "on_each_pair's_order": {"agree": 1, "disagree": 0}}, "PBE0-D3(BJ) against ωB97M-V": {"on_each_member's_sign": {"agree": 1, "disagree": 0, "too_close_to_tell": 1}, "on_each_pair's_order": {"agree": 1, "disagree": 0}, "mean_difference": 0.075, "mean_absolute_difference_as_percent_of_the_mean_size": 88.2, "mean_absolute_difference_in_changes_between_members_as_percent_of_their_mean_size": 14.3}, "r²SCAN-D4 against ωB97M-V": {"on_each_member's_sign": {"agree": 0, "disagree": 0, "too_close_to_tell": 2}, "on_each_pair's_order": {"agree": 1, "disagree": 0}, "mean_difference": -0.08, "mean_absolute_difference_as_percent_of_the_mean_size": 94.1, "mean_absolute_difference_in_changes_between_members_as_percent_of_their_mean_size": 0.0}}}, {"quantity": "standard potential against the hydrogen electrode, in V, with no outer waters", "methods_and_checks": ["Single points in def2-TZVPD and SMD water, with any CCSD(T) in a local approximation (DLPNO) and near its basis limit, on B3LYP-D4's structures and vibrations of the lowest forms that a learned potential proposed, at 25 °C. Each species' form was chosen by ωB97M-V, allowing for outer waters, and so needn't be its lowest without them, or in another method. Against 76 potentials that were measured, or follow from measured constants, ωB97M-V's values with no outer waters were 0.47 V off on average (83% of their mean size), with a mean error of +0.43. The other methods' average misses were: PBE0-D3(BJ) 0.36, r²SCAN-D4 0.27, LC-ωPBE-D3(BJ) 0.44, CCSD(T) 0.29 (on 12). Between like-charged cases that differ only in the ion or the ligand, the 104 changes were off by 29% of their measured mean size, and 99% of the 83 of 0.2 V or more had the right sign. Within one oxidation state, the 46 changes were off by 18% of their measured mean size, and 100% of the 35 of 0.2 V or more had the right sign. The check of ωB97M-V, whose marks were 0.3 V, 50% and 85%, was missed."], "members": [{"member": "q = −1", "note": "[Sn(C₆H₅O₇)(OH)₂(H₂O)]⁻ + 2 H⁺ + 2 e⁻ ⇌ [Sn(C₆H₅O₇)(H₂O)]⁻ + 2 H₂O.", "ωB97M-V": 0.26, "PBE0-D3(BJ)": 0.32, "r²SCAN-D4": 0.17, "LC-ωPBE-D3(BJ)": 0.17}, {"member": "q = −2", "note": "[Sn(C₆H₅O₇)(OH)₃]²⁻ + 2 H⁺ + 2 e⁻ ⇌ [Sn(C₆H₄O₇)(H₂O)]²⁻ + 2 H₂O.", "ωB97M-V": 0.14, "PBE0-D3(BJ)": 0.17, "r²SCAN-D4": 0.02, "LC-ωPBE-D3(BJ)": 0.02}], "agreement": {"margin": 0.05, "all methods": {"on_each_member's_sign": {"agree": 1, "disagree": 0, "too_close_to_tell": 1}, "on_each_pair's_order": {"agree": 1, "disagree": 0}}, "PBE0-D3(BJ) against ωB97M-V": {"on_each_member's_sign": {"agree": 2, "disagree": 0}, "on_each_pair's_order": {"agree": 1, "disagree": 0}, "mean_difference": 0.045, "mean_absolute_difference_as_percent_of_the_mean_size": 22.5, "mean_absolute_difference_in_changes_between_members_as_percent_of_their_mean_size": 25.0}, "r²SCAN-D4 against ωB97M-V": {"on_each_member's_sign": {"agree": 1, "disagree": 0, "too_close_to_tell": 1}, "on_each_pair's_order": {"agree": 1, "disagree": 0}, "mean_difference": -0.105, "mean_absolute_difference_as_percent_of_the_mean_size": 52.5, "mean_absolute_difference_in_changes_between_members_as_percent_of_their_mean_size": 25.0}, "LC-ωPBE-D3(BJ) against ωB97M-V": {"on_each_member's_sign": {"agree": 1, "disagree": 0, "too_close_to_tell": 1}, "on_each_pair's_order": {"agree": 1, "disagree": 0}, "mean_difference": -0.105, "mean_absolute_difference_as_percent_of_the_mean_size": 52.5, "mean_absolute_difference_in_changes_between_members_as_percent_of_their_mean_size": 25.0}}}]}